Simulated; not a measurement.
{"formula": "KSeO3F", "space_group": "P-3m1", "property": "orbital make-up of the electronic states", "method": {"name": "r²SCAN, with Löwdin's projections of the states", "program": "our DFT code", "known_error": "In our tests on 61 crystals, our DFT code and VASP agreed within 0.05 eV on a centre and 1 point on a share nine times in ten, but another choice of orbitals often changes a share by 10 to 60% of itself, and typically moves a centre by 0.1 eV, or by 0.3 for an early metal's d and 0.7 for a metal's p."}, "notes": ["Our DFT code projects the states on free atoms' orbitals, made orthogonal by Löwdin's method, and our own script averages over energy, so counts and shares are approximate.", "A shell's centre is the mean energy of the middle 80% of its filled states, over all its element's atoms, and its marks are the means around their 10% and 90% points. Its count includes its share of the bonds, so a formally empty shell has one too.", "What a shell has below the lowest energy that is counted, as in the 2s bands of N, O and F, is left out, so its count can be short.", "Energies are from the valence-band top, and states are counted down to −12 eV, or −17 for K 3p. A shell may have gaps between its marks, so its centre is a mean and needn't be a level. Weight in a distant band can pull a mark far out, and the centre too.", "The shares of the highest filled and the lowest empty state are means over any states that are degenerate with them. Those within 0.3 eV can differ, since a flatter band nearby can outweigh that state.", "These states are calculated without spin–orbit coupling, which would split Se 4p.", "The remaining notes are on the crystal's structure and ground state.", "The gap in r²SCAN is typically 20 to 30% too narrow, by our tests."], "caution": "Some of these results are doubtful; see the notes after them.", "values": {"filled_shells": {"K 3p": {"electrons_per_atom": 6.0, "centre_eV": -10.44, "lower_mark_eV": -10.6, "upper_mark_eV": -10.1}, "Se 4p": {"electrons_per_atom": 1.4, "centre_eV": -5.01, "lower_mark_eV": -6.4, "upper_mark_eV": -2.1}, "O 2p": {"electrons_per_atom": 4.9, "centre_eV": -1.79, "lower_mark_eV": -5.4, "upper_mark_eV": -0.3}, "F 2p": {"electrons_per_atom": 5.5, "centre_eV": -3.94, "lower_mark_eV": -6.9, "upper_mark_eV": -2.3}}, "shares_within_0.3_eV_of_the_valence_band_top_percent": {"O 2p": 99, "the rest": 1}, "shares_within_0.3_eV_of_the_conduction_band_bottom_percent": {"O 2p": 30, "F 2p": 6, "the rest": 64}, "shares_of_the_highest_filled_state_percent": {"O 2p": 99, "the rest": 1}, "shares_of_the_lowest_empty_state_percent": {"O 2p": 28, "F 2p": 5, "the rest": 67}}, "structure": {"cell": {"a": 6.037, "c": 7.876}, "sites": [["K", "1a", 0, 0, 0], ["K", "1b", 0, 0, 0.5], ["Se", "2d", "1/3", "2/3", 0.2148], ["O", "6i", 0.1826, 0.8174, 0.2567], ["F", "2d", "1/3", "2/3", 0.991]], "relaxed_in": "r²SCAN", "starting_structure": "a calculated one, made by putting other elements into a structure from the Materials Project or the Crystallography Open Database and relaxing it with the learned potential PET-OMat"}, "ground_state": {"method": "r²SCAN", "program": "our DFT code", "energy_above_hull_meV_per_atom": 22, "magnetic_order": "none"}, "notes_on_the_results": {"notes": ["The highest energy at which K 3p holds most of the states is −10.29 eV, and the next band begins 0.75 eV above that.", "The rest of the states lies in shells that aren't named, such as most elements' outer s, or in no orbital, as between the atoms. At the conduction-band bottom it is so large that the named shells are a poor description. Most metals' empty p shells aren't projected on, so their neighbours' counts and shares take in part of that weight.", "The remaining notes are on the crystal's structure and ground state.", "The crystal lies 22 meV per atom above another structure of this formula, one built by analogy with a form of KSO₃F, in space group Pnma."]}, "run_times": {"this_property": ["Our DFT code, r²SCAN single point with density of states (12 atoms, 100 k-points, 847-point k-mesh for the density of states): 15 s on 16 vCPUs (Intel Xeon)."]}}